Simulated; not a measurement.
{"property": "core-level binding energies and their shifts (XPS)", "surface": "amorphous HfO₂ with 6.7 OH per nm²", "species": "Ta(NMe2)5 (pentakis(dimethylamido)tantalum), adsorbed whole. Its Ta is bonded to 1 O of the surface; 1 of its N is bonded to 1 Hf of the surface. It accepts 1 hydrogen bond. Within the slab 1 Hf–O bond opened and 2 Hf–O bonds formed.", "structure_from": "r²SCAN+rVV10 in our DFT code relaxed it, after a search with a learned potential. It's the lowest structure found in which the adsorbate stays whole, and its reactions, which may lead lower, weren't searched for. In that functional it lies at -1.74 eV from the clean slab and the free adsorbate.", "series": ["Core levels after adsorption of compounds of Ta on amorphous HfO₂ with 6.7 OH per nm², changing the ligands", "Core levels after adsorption of Ta(NMe2)5 on hydroxylated amorphous oxides, changing the oxide", "Core levels after adsorption of Ta(NMe2)5 on hydroxylated HfO₂, changing its form and face"], "slab": "The slab was cut from a glass that the learned potential PET-MAD-S 1.6 quenched from the melt, and that r²SCAN+rVV10 relaxed to zero stress. Its lower part is held, and carries three split water molecules. That potential placed the water, and annealed the slab, and r²SCAN+rVV10 then chose among several forms. Here its cell has 63 O, 28 Hf, 44 H, Ta, 10 C and 5 N in all, on 1.19 nm², which makes 0.84 of the added species per nm². This is one patch of 1.2 nm² of one glass, whose sites differ from each other and from other patches'.", "definition": "A binding energy is the energy that takes one electron out of that atom's core shell, with the other electrons relaxed and the nuclei held, as in the main line of an X-ray photoelectron spectrum (XPS). It counts from the clean face's vacuum level, with the substrate's own lines held where they are on the clean face, as spectra are aligned in practice. A measured spectrum counts from the sample's Fermi level, and so lies several eV lower, so it's the distances between the lines here, the substrate's included, that compare with one. A shift is this line less the other, so that a positive one is a higher binding energy. Its initial-state part is the change in the depth of the shell's Kohn–Sham level without a hole, and its final-state part is the rest, which is negative where the hole is better screened. Satellites, multiplets and vibrations are left out.", "method": "Plane-wave PAW DFT in VASP 6.6.1, in r²SCAN, HSE06 and PBEsol, all on that one structure, with a cutoff of 450 eV, real-space projectors, Gaussian smearing of 0.05 eV, the Γ point, and the Coulomb kernel cut off across the vacuum. The PAW files are O, Hf_sv_GW, H, Ta_pv, C and N_GW. Each energy is the difference of two self-consistent total energies, with and without the hole (ΔSCF). The hole is spherical and has no spin, and the rest of the core is frozen. The runs have no spin. The electron leaves the slab. Our own classical correction turns the thin slab, with a hole in every cell, into a thick solid with one hole. It treats the hole as a charge in a layered dielectric (after Komsa and Pasquarello, Phys. Rev. Lett. 110, 095505, 2013), whose permittivity is the slab's own answer to a field in r²SCAN. With a hole the bands' fillings are held, with few or no empty bands, so VASP's warnings of too few bands and of their order are expected. The energy is minimised until a step gains under 3 meV, or for at most 16 steps (twice, if those still gain over 30), in PBEsol from the ground state's orbitals, and then in each other functional from the last one's. That aims at the state which grows out of the ground state, though where the hole pulls an empty level down, electrons can drift into it. Charges are Bader's, from critic2, and count the hole's own. They're only a rough guide to a shift, since a hole makes its atom's basin swell, and the border between two atoms of one element moves easily. So a species' gain of Bader electrons overstates what the hole draws from the slab, most of all where its atom is bonded to the surface. A bond here is a distance within about 0.4 Å of the sum of two covalent radii.", "scale": "The calculation gives only differences, so each functional is made to match one measured line of each element, which no shift depends on: Ta 4f7/2 at 21.6 eV from the Fermi level in tantalum (as given by the X-Ray Data Booklet), with HSE06 made to match r²SCAN on TaCl5 gas instead; N 1s at 405.52 eV in NH3 gas (as given by Jana and Herbert, 2023); C 1s at 290.84 eV in CH4 gas (as given by Wang and Chong, 2025); Hf 4f7/2 at 14.2 eV from the Fermi level in hafnium (as given by the X-Ray Data Booklet), with HSE06 made to match r²SCAN on HfCl4 gas instead; O 1s at 539.9 eV in H2O gas (as given by Ozaki et al., 2016). ", "known_errors": "Our lab check was on OH, water and small molecules on oxides, half of them on TiO₂. r²SCAN missed 14 measured shifts between two lines of one element in one sample by 0.30 eV on average, or 11% of their mean size (HSE06 by 0.31 eV and PBEsol by 0.29 eV), and by 1.1 at most, and had the right sign in 14 of the 14 of 0.2 eV or more. It missed 4 distances between lines of unlike elements by 0.34 eV on average, or 0.16% (HSE06 by 0.26 eV and PBEsol by 0.53 eV), and by 0.5 at most. That met our own marks. It had no case like this one, with such a species on this sort of substrate, so these values' errors may be larger. A transition metal's own line in a compound is less sure: r²SCAN missed 6 measured shifts of Ti, Cr, Fe and Co between gases by 0.45 eV on average, or 18% (HSE06 by 0.30 eV). The scale of Ta and Hf is set in a metallic crystal, and carries over to other materials less well. On such scales r²SCAN's binding energies of gases were off from measurements by -0.1 to +0.1 eV for Sn, -1.2 to -0.3 eV for Ti, -1.1 to -0.3 eV for Cr, +0.3 to +0.4 eV for Fe and +0.2 to +0.9 eV for Co (at most 0.3%), and no other element was tested. A distance between such a line and another element's has that error too, and shifts between like compounds should be surer. On the molecules by which we chose the PAW files, r²SCAN's shifts differed on average from those of all-electron PySCF, whose whole core relaxes, by 0.19 eV for Ta (6%; 3 molecules; 0.07 eV in the final-state part alone), 0.04 eV for N (1%; 8 molecules; 0.02 eV in the final-state part alone), 0.05 eV for C (1%; 10 molecules; 0.03 eV in the final-state part alone), 0.04 eV for Hf (2%; 3 molecules; 0.25 eV in the final-state part alone) and 0.03 eV for O (2%; 8 molecules; 0.05 eV in the final-state part alone). In tests on a few insulators and semiconductors, a line moved by 0.03 eV on average and 0.16 at most with the holes twice as far apart, at the same coverage (21 holes, in PBEsol); by 0.03 eV on average and 0.10 at most with a thicker slab (9 holes, in PBEsol); by 0.01 eV on average and 0.08 at most with a finer k-mesh (15 holes, in PBEsol); by 0.03 eV on average and 0.13 at most with a cutoff of 600 eV and exact projectors (9 holes, in r²SCAN). Between our thin slabs of one compound, the distance of the substrate's own lines from each other varies by up to about 0.4 eV (0.7 in SrTiO₃). No shift of a surface species from a free molecule was checked against measurements, and such a one also has the error of the face's vacuum level. The lines are for this coverage, and include the field of the species in the other cells. In three PBEsol tests outside metals, a quarter of the coverage moved a line by 0.14 to 0.37 eV, or 14 to 27% of the species' change to the vacuum level. A line also depends on its structure: bonds 0.02 Å shorter moved one molecule's Hf 4f by 0.22 eV.", "not_calculated": "The lines of 1 further sort of atom in or beside the species.", "substrate": {"about": "Its own lines are of a hole on one atom near the clean slab's middle, which is only 6 Å under its outermost atoms, moved by their initial-state shifts to the mean of that element's atoms there.", "binding_energy_eV": {"Hf 4f7/2": {"r²SCAN": 20.53, "HSE06": 20.5, "PBEsol": 20.19}, "O 1s": {"r²SCAN": 534.35, "HSE06": 534.35, "PBEsol": 534.51}}, "standard_deviation_of_those_atoms'_levels_in_r²SCAN_eV": {"Hf": 0.2, "O": 0.3}, "electronic_permittivity_in_the_slab's_middle_in_r²SCAN": 4.4, "change_of_the_vacuum_level_from_the_clean_face's_in_r²SCAN_eV": -0.45}, "lines": [{"line": "Ta 4f7/2", "atom": "Ta1", "which_is": "Ta in Ta(NMe2)5, bonded to 5 N, and to O of the surface", "atoms_like_it_with_itself": 1, "bond_lengths_ang": {"N": [2.02, 2.03, 2.05, 2.12, 2.34], "surface O": [2.05]}, "height_over_the_clean_face's_outermost_heavy_atom_ang": 1.9, "binding_energy_eV": {"r²SCAN": 29.4, "HSE06": 29.43, "PBEsol": 28.83}, "shifts": [{"from": "free Ta(NMe2)5's Ta bonded to 5 N", "eV": {"r²SCAN": 0.02, "HSE06": 0.09, "PBEsol": -0.07}, "initial-state_part_in_r²SCAN_eV": 0.86, "final-state_part_in_r²SCAN_eV": -0.84}], "in_r²SCAN": {"bader_charge_without_and_with_the_hole_e": [2.67, 2.38], "species'_gain_of_bader_electrons_with_the_hole": 0.2, "correction_for_the_hole's_images_already_included_eV": 3.27}}, {"line": "N 1s", "atom": "N2", "which_is": "N in Ta(NMe2)5, bonded to 2 C and Ta, and to Hf of the surface", "atoms_like_it_with_itself": 1, "bond_lengths_ang": {"C": [1.47, 1.48], "Ta": [2.34], "surface Hf": [2.41]}, "height_over_the_clean_face's_outermost_heavy_atom_ang": 0.9, "binding_energy_eV": {"r²SCAN": 402.59, "HSE06": 402.72, "PBEsol": 402.7}, "shifts": [{"from": "free Ta(NMe2)5's N bonded to 2 C and Ta (the mean of 5 such atoms, at 402.88 eV in r²SCAN, which lie from 402.74 to 403.32)", "eV": {"r²SCAN": -0.29, "HSE06": -0.22, "PBEsol": -0.36}, "initial-state_part_in_r²SCAN_eV": 0.53, "final-state_part_in_r²SCAN_eV": -0.82}], "in_r²SCAN": {"bader_charge_without_and_with_the_hole_e": [-1.27, -1.19], "species'_gain_of_bader_electrons_with_the_hole": 0.16, "correction_for_the_hole's_images_already_included_eV": 3.16}}, {"line": "C 1s", "atom": "C3", "which_is": "C in Ta(NMe2)5, bonded to 3 H and N", "atoms_like_it_with_itself": 10, "bond_lengths_ang": {"H": [1.09, 1.1, 1.1], "N": [1.48]}, "height_over_the_clean_face's_outermost_heavy_atom_ang": 0.8, "binding_energy_eV": {"r²SCAN": 290.0, "HSE06": 290.08, "PBEsol": 289.92}, "shifts": [{"from": "free Ta(NMe2)5's C bonded to 3 H and N", "eV": {"r²SCAN": -0.67, "HSE06": -0.61, "PBEsol": -0.73}, "initial-state_part_in_r²SCAN_eV": 0.33, "final-state_part_in_r²SCAN_eV": -1.0}], "in_r²SCAN": {"bader_charge_without_and_with_the_hole_e": [0.28, -0.79], "species'_gain_of_bader_electrons_with_the_hole": 0.1, "range_of_the_like_atoms'_initial-state_shifts_from_this_one_eV": [-0.35, 0.17], "correction_for_the_hole's_images_already_included_eV": 3.16}}, {"line": "N 1s", "atom": "N4", "which_is": "N in Ta(NMe2)5, bonded to 2 C and Ta", "atoms_like_it_with_itself": 4, "bond_lengths_ang": {"C": [1.45, 1.46], "Ta": [2.05]}, "height_over_the_clean_face's_outermost_heavy_atom_ang": 2.1, "binding_energy_eV": {"r²SCAN": 402.36, "HSE06": 402.45, "PBEsol": 402.51}, "shifts": [{"from": "free Ta(NMe2)5's N bonded to 2 C and Ta (the mean of 5 such atoms, at 402.88 eV in r²SCAN, which lie from 402.74 to 403.32)", "eV": {"r²SCAN": -0.52, "HSE06": -0.49, "PBEsol": -0.55}, "initial-state_part_in_r²SCAN_eV": 0.38, "final-state_part_in_r²SCAN_eV": -0.9}], "in_r²SCAN": {"bader_charge_without_and_with_the_hole_e": [-1.24, -1.18], "species'_gain_of_bader_electrons_with_the_hole": 0.11, "range_of_the_like_atoms'_initial-state_shifts_from_this_one_eV": [-0.24, 0.28], "correction_for_the_hole's_images_already_included_eV": 3.26}}, {"line": "Hf 4f7/2", "atom": "Hf5", "which_is": "surface Hf bonded to 6 O, and to N of the species", "atoms_like_it_with_itself": 1, "bond_lengths_ang": {"O": [2.05, 2.09, 2.12, 2.14, 2.17, 2.27], "species N": [2.41]}, "height_over_the_clean_face's_outermost_heavy_atom_ang": -1.4, "binding_energy_eV": {"r²SCAN": 21.06, "HSE06": 21.11, "PBEsol": 20.64}, "shifts": [{"from": "the substrate's own line", "eV": {"r²SCAN": 0.54, "HSE06": 0.61, "PBEsol": 0.46}, "initial-state_part_in_r²SCAN_eV": 0.47, "final-state_part_in_r²SCAN_eV": 0.07}], "in_r²SCAN": {"bader_charge_without_and_with_the_hole_e": [2.65, 2.77], "correction_for_the_hole's_images_already_included_eV": 3.0}}, {"line": "O 1s", "atom": "O6", "which_is": "surface O bonded to H and Hf, and to Ta of the species", "atoms_like_it_with_itself": 1, "bond_lengths_ang": {"H": [1.02], "Hf": [2.09], "species Ta": [2.05]}, "hydrogen_bonds": ["donated to O, 1.48 Å from the H"], "height_over_the_clean_face's_outermost_heavy_atom_ang": -0.1, "binding_energy_eV": {"r²SCAN": 535.47, "HSE06": 535.5, "PBEsol": 535.49}, "shifts": [{"from": "the substrate's own line", "eV": {"r²SCAN": 1.12, "HSE06": 1.15, "PBEsol": 0.97}, "initial-state_part_in_r²SCAN_eV": 0.52, "final-state_part_in_r²SCAN_eV": 0.6}], "in_r²SCAN": {"bader_charge_without_and_with_the_hole_e": [-1.33, -0.82], "correction_for_the_hole's_images_already_included_eV": 3.12}}, {"line": "O 1s", "atom": "O7", "which_is": "surface O bonded to 3 Hf", "atoms_like_it_with_itself": 1, "bond_lengths_ang": {"Hf": [1.98, 2.08, 2.17]}, "height_over_the_clean_face's_outermost_heavy_atom_ang": -3.9, "binding_energy_eV": {"r²SCAN": 534.25, "HSE06": 534.26, "PBEsol": 534.39}, "shifts": [{"from": "the substrate's own line", "eV": {"r²SCAN": -0.1, "HSE06": -0.09, "PBEsol": -0.12}, "initial-state_part_in_r²SCAN_eV": -0.15, "final-state_part_in_r²SCAN_eV": 0.05}], "in_r²SCAN": {"bader_charge_without_and_with_the_hole_e": [-1.27, -0.78], "correction_for_the_hole's_images_already_included_eV": 2.79}}, {"line": "Hf 4f7/2", "atom": "Hf8", "which_is": "surface Hf bonded to 7 O", "atoms_like_it_with_itself": 1, "bond_lengths_ang": {"O": "1.98 to 2.53"}, "height_over_the_clean_face's_outermost_heavy_atom_ang": -2.6, "binding_energy_eV": {"r²SCAN": 21.05, "HSE06": 21.09, "PBEsol": 20.65}, "shifts": [{"from": "the substrate's own line", "eV": {"r²SCAN": 0.52, "HSE06": 0.59, "PBEsol": 0.46}, "initial-state_part_in_r²SCAN_eV": 0.41, "final-state_part_in_r²SCAN_eV": 0.11}], "in_r²SCAN": {"bader_charge_without_and_with_the_hole_e": [2.65, 2.8], "correction_for_the_hole's_images_already_included_eV": 2.82}}], "agreement_of_the_functionals": {"shifts_whose_sign_they_agree_on": 6, "shifts_whose_sign_they_disagree_on": 0, "other_shifts_within_0.1_eV_of_zero_in_one_or_more": 2, "their_mean_span": "0.12 eV, or 25% of the shifts' mean size"}, "clean_face's_top_atoms'_binding_energies_in_r²SCAN_eV": ["O bonded to H and 2 Hf, 2.6 Å deep: 535.39", "O bonded to H and 2 Hf, 1.3 Å deep: 536.52", "Hf bonded to 6 O, 3.3 Å deep: 20.79", "O bonded to H and Hf, 1.5 Å deep: 535.20", "Hf bonded to 7 O, 3.3 Å deep: 20.74", "O bonded to 3 Hf, 3.4 Å deep: 534.43", "O bonded to 4 Hf, 3.5 Å deep: 533.94", "O bonded to 4 Hf, 3.2 Å deep: 534.44"], "structure": {"about": "In Å, with z along the outward normal. The atoms with lines are numbered, and the rest of the species and the slab's nearest atoms follow.", "cell_ang": [[11.045, 0.0, 0.0], [-0.301, 10.819, 0.0], [0.0, 0.0, 29.0]], "atoms": ["Ta1 0.00 0.00 0.00", "N2 -1.48 -1.48 -1.04", "C3 -2.94 -1.24 -1.10", "N4 1.36 -1.51 0.21", "Hf5 -0.64 -1.14 -3.28", "O6 0.57 -0.06 -1.97", "O7 -0.97 -3.36 -5.79", "Hf8 -0.08 -4.52 -4.46", "C 2.79 1.11 0.86", "N 1.37 1.33 0.67", "C 1.05 2.66 1.15", "H 3.06 1.14 1.92", "H 3.10 0.15 0.45", "H 3.37 1.90 0.37", "H -0.02 2.84 1.15", "H 1.54 3.44 0.55", "H 1.41 2.79 2.19", "C 1.50 -2.27 1.45", "C 2.40 -1.96 -0.69", "H 1.50 -3.35 1.24", "H 0.69 -2.05 2.14", "H 2.46 -2.04 1.95", "H 2.43 -1.35 -1.59", "H 2.26 -3.01 -0.98", "H 3.39 -1.90 -0.21", "C -2.37 2.11 0.02", "N -1.19 1.63 -0.67", "C -0.65 2.71 -1.49", "H -2.81 1.33 0.65", "H -3.14 2.44 -0.70", "H -2.15 2.98 0.67", "H -1.34 3.01 -2.28", "H 0.28 2.39 -1.97", "H -0.43 3.60 -0.89", "C -1.27 -2.84 -0.53", "H -0.26 -3.19 -0.77", "H -1.99 -3.57 -0.94", "H -1.40 -2.89 0.56", "H -3.39 -1.59 -2.04", "H -3.46 -1.77 -0.29", "H -3.18 -0.18 -1.01", "C -2.17 -0.82 2.14", "N -0.90 -0.22 1.80", "C -0.28 0.23 3.04", "H -2.73 -1.10 1.26", "H -2.04 -1.71 2.77", "H -2.79 -0.11 2.72", "H -0.87 1.03 3.51", "H -0.23 -0.59 3.77", "H 0.73 0.59 2.88", "H 1.33 0.50 -2.35", "H -2.30 -3.33 -2.63", "H -1.81 0.99 -2.21", "O 1.67 -4.18 -5.39", "O -0.32 -6.03 -5.82", "O -1.57 -0.94 -5.09", "Hf -2.91 -2.78 -5.34", "O 0.97 -0.49 -4.50", "O -1.92 0.56 -3.10", "Hf -0.76 -2.15 -7.59", "O 0.60 -2.92 -3.16", "O -1.45 -6.05 -3.70", "H 1.41 -6.78 -3.21", "O -1.87 -3.05 -3.44", "H -2.15 -5.88 -3.06", "H 1.54 -2.74 -3.27", "O 1.64 -5.95 -3.65", "O 2.39 1.23 -3.10", "H 0.80 -0.95 -5.38", "O -4.01 -1.13 -4.53", "O -0.52 -4.02 -8.32", "O -2.74 -2.01 -7.25", "O 1.00 -1.74 -6.78", "O -3.28 -4.88 -5.30"]}, "run_times": ["the ground state of a slab in VASP, in PBEsol and then r²SCAN and then HSE06, with its answer to a field (151 atoms): 4,835 s on 16 vCPUs (AMD EPYC).", "a core hole of a slab in VASP, in PBEsol and then r²SCAN and then HSE06, 8 runs (151 atoms): 1,618 to 3,154 s each on 16 vCPUs (AMD EPYC, Intel Xeon)."]}